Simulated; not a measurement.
{"formula": "Li2C6H4O8S2·2H2O", "space_group": "P-1", "property": "Seebeck coefficient against doping and temperature", "of": {"carriers": "holes"}, "method": {"name": "Boltzmann equation at a constant relaxation time, on HSE06's bands with spin–orbit coupling, as our own script fitted them to its levels and r²SCAN's", "program": "The DFT code and BoltzTraP2 26.3.1", "known_error": "In our only tests with gaps over 1 eV in r²SCAN, on three oxides and TiCoSb, whose gaps reach 2.2 eV, it fell short of all 14 measured coefficients, typically by a third. Our checks add no k-points between the lines that a note describes, so a value can occasionally be off by several times what they show, above all where many bands cross near an edge, as in a supercell."}, "notes": ["Each mass is that of one parabolic band with as many holes and the same conductivity or Seebeck coefficient.", "While one sign of carrier conducts, the coefficient depends on how the relaxation time changes with energy, and not on its length. The second set of values has scattering in proportion to the density of states, which in doped crystals missed measurements by more, nearly always falling short, and sometimes had the wrong sign.", "The highest power factor is sought among the dopings of 10¹⁷ to 10²¹ per cm³ that give the coefficient the carriers' own sign, and leave the Fermi level within 0.5 eV of the gap.", "Doping only moves the Fermi level in the static crystal's bands, which is crude at 10²¹ per cm³. Phonon drag and polarons are left out, and whether the crystal can be so doped or so heated isn't calculated.", "The remaining notes are on the crystal's structure and ground state.", "The gap in r²SCAN+rVV10 is typically 20 to 30% too narrow, by our tests."], "caution": "Some of these results are doubtful; see the notes after them.", "structure": {"cell": {"a": 4.686, "b": 7.057, "c": 8.341, "alpha": 92.62, "beta": 95.51, "gamma": 101.29}, "sites": [["Li", "2i", 0.1804, 0.3529, 0.4726], ["H", "2i", 0.0032, 0.0753, 0.2818], ["H", "2i", 0.2344, 0.9757, 0.6078], ["H", "2i", 0.3348, 0.8078, 0.9541], ["H", "2i", 0.3718, 0.7324, 0.6853], ["C", "2i", 0.4065, 0.6729, 0.9729], ["C", "2i", 0.4048, 0.5984, 0.1241], ["C", "2i", 0.5022, 0.5744, 0.8471], ["O", "2i", 0.11, 0.8623, 0.6471], ["O", "2i", 0.0796, 0.5903, 0.3586], ["O", "2i", 0.1892, 0.8893, 0.2162], ["O", "2i", 0.4387, 0.2068, 0.5987], ["O", "2i", 0.5074, 0.641, 0.6972], ["S", "2i", 0.298, 0.7291, 0.2853]], "relaxed_in": "r²SCAN+rVV10", "starting_structure": "a measured one from the Crystallography Open Database"}, "values": {"net_doping_per_cm3": [1e+18, 1e+19, 1e+20, 1e+21], "seebeck_coefficient_microvolt_per_K": {"300 K": [734, 535, 336, 135], "600 K": [760, 562, 362, 156], "900 K": [766, 568, 368, 160]}, "seebeck_coefficient_with_scattering_by_density_of_states_microvolt_per_K": {"300 K": [725, 527, 328, 128], "600 K": [759, 561, 362, 157], "900 K": [767, 569, 370, 162]}, "seebeck_coefficient_by_axis_microvolt_per_K": {"best conducting": {"300 K": [720, 521, 322, 119], "600 K": [749, 551, 352, 145], "900 K": [759, 560, 361, 154]}, "second": {"300 K": [763, 565, 366, 163], "600 K": [778, 579, 380, 172], "900 K": [777, 578, 379, 169]}, "third": {"300 K": [null, null, null, null], "600 K": [null, null, null, null], "900 K": [null, null, null, null]}}, "conductivity_over_relaxation_time_1e18_per_ohm_m_s": {"300 K": [0.0029, 0.029, 0.28, 2.5], "600 K": [0.0019, 0.019, 0.19, 1.6], "900 K": [0.0014, 0.014, 0.13, 1.2]}, "conductivity_over_relaxation_time_by_axis_1e18_per_ohm_m_s": {"best conducting": {"300 K": [0.0059, 0.059, 0.58, 4.8], "600 K": [0.0035, 0.035, 0.34, 2.9], "900 K": [0.0024, 0.024, 0.24, 2.1]}, "second": {"300 K": [0.0027, 0.027, 0.27, 2.7], "600 K": [0.0021, 0.021, 0.21, 2.0], "900 K": [0.0017, 0.017, 0.16, 1.5]}, "third": {"300 K": [null, null, null, null], "600 K": [null, null, null, null], "900 K": [null, null, null, null]}}, "fermi_level_below_the_valence_band_top_eV": {"300 K": [-0.18, -0.12, -0.06, 0.01], "600 K": [-0.39, -0.27, -0.15, -0.02], "900 K": [-0.62, -0.44, -0.26, -0.07]}, "conductivity_mass_in_electron_masses": {"300 K": [9.8, 9.8, 10, 11], "600 K": [15, 15, 15, 17], "900 K": [21, 21, 21, 24]}, "seebeck_mass_in_electron_masses": {"300 K": [6.4, 6.4, 6.3, 5.2], "600 K": [3.9, 3.9, 3.9, 3.2], "900 K": [2.8, 2.8, 2.7, 2.2]}, "highest_power_factor_over_relaxation_time_1e10_W_per_m_K2_s": {"300 K": 5.1, "600 K": 4.3, "900 K": 3.3}, "doping_at_that_power_factor_per_cm3": {"300 K": 5e+20, "600 K": 6e+20, "900 K": 6e+20}, "seebeck_coefficient_at_that_power_factor_microvolt_per_K": {"300 K": 192, "600 K": 199, "900 K": 204}, "gap_of_these_bands_eV": 4.18}, "ground_state": {"method": "r²SCAN+rVV10", "program": "dft", "energy_above_hull_meV_per_atom": 126, "magnetic_order": "none"}, "notes_on_the_results": {"notes": ["The holes are so heavy that they may hop rather than move in bands, which the calculation assumes.", "The bands are r²SCAN's, corrected by a fit to HSE06's own levels at 41 k-points. Near the edges the fit misses a point that is left out of it by about 1 meV, on average.", "The bands have a gap of 4.18 eV, against a gap of 3.39 eV in r²SCAN with spin–orbit coupling.", "Within 0.3 eV of their top, the valence bands have maxima at the zone-boundary point k = (0, 0.5, −0.5) (one valley). Here k is in the reciprocal axes of the conventional cell. Valleys with a barrier of under 15 meV between them count as one. Where two bands cross, the interpolation can make the crossing look like a valley.", "The sums count the calculated bands' states within 1.2 eV of the band edges, with BoltzTraP2's limit on the Fermi function's argument (fd._FD_XMAX) set to 60. For the second set, our script finds the mean squared velocity at each energy in bins of 0.005 meV, on up to eight randomly shifted k-meshes.", "BoltzTraP2 interpolated the bands from 322 k-points that symmetry leaves distinct, and misses further points near the edges by about 1 meV. The crystal's lattice planes lie up to 8.3 Å apart, so each k-point near a band edge was put on a line of 16 across the zone, at right angles to those planes. As a check, the sums were repeated with lines of half as many, and with a Fourier series that is smoother from one line to the next, each time with other random shifts. That changes the given tables of Seebeck coefficients and conductivities by 1% or less, with a coefficient's size taken as at least 86 μV/K and at most 500. The values along an axis are null wherever it conducts under 2% as well as the best, since the fit's errors of a few meV can exceed the bands' own dispersion along it.", "The values without an axis are for grains of all orientations side by side. In so low a symmetry the axes are the conductivity's principal ones, which are found anew at each doping and temperature. It can conduct under 5% as well along the third as it does at best, so the coefficient there is of little use."]}, "run_times": {"this_property": ["r²SCAN single point, 2 runs (28 atoms): 6 s (40 k-points) and 15 s (160 k-points) on 16 vCPUs (AMD EPYC).", "r²SCAN single point with band energies, 2 runs (28 atoms, 40 k-points): 10 s (bands at 23 k-points) and 15 s (bands at 141 k-points) on 16 vCPUs (AMD EPYC).", "r²SCAN+SOC single point with band energies, 3 runs (28 atoms, 40 k-points): from 16 s (bands at 10 k-points) to 36 s (bands at 82 k-points) on 16 vCPUs (AMD EPYC), summing to 75 s.", "Gaussian-process model of a hybrid's correction to the bands, 3 runs: 1 s each on 4 vCPUs (Intel Xeon), summing to 3 s.", "HSE06+SOC single point with band energies, 2 runs (28 atoms, 16 k-points, light settings): 85 s (bands at 13 k-points) and 1.9 min (bands at 18 k-points) on 16 vCPUs (AMD EPYC).", "r²SCAN+SOC single point with band energies, 2 runs (28 atoms, 40 k-points, bands at 123 k-points): 2.0 to 2.2 min each on 16 vCPUs (Intel Xeon).", "BoltzTraP2, band interpolation and Boltzmann transport, 3 runs (28 atoms, 3 bands): from 8 s (162 irreducible k-points) to 11 s (322 irreducible k-points) on 4 vCPUs (AMD EPYC), summing to 28 s.", "BoltzTraP2, band interpolation and search for valleys (28 atoms, 3 bands, 82 irreducible k-points): 3 s on 4 vCPUs (AMD EPYC).", "Together these used 2.6 vCPU-hours."]}}